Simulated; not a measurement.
{"formula": "Y3Zr3NiTe2", "space_group": "P-62m", "property": "Bader charges", "method": {"name": "r²SCAN, with Bader's analysis of the density", "program": "our DFT code", "known_error": "In our tests on over 100 crystals, our DFT code's and VASP's mean charges of an element differed by 0.01 e in the median, and by about 0.3 e at most, in perchlorates, where our DFT code's match a calculation with all the electrons."}, "notes": ["A Bader charge is not an oxidation state: in a salt it's usually smaller, and in an alloy it also counts how the atoms share the space.", "Our own script averages the atoms' charges, and gives any maximum of the density on a bond between two like atoms of a non-metal or metalloid to those atoms.", "Electrons between the atoms, as in an electride, count as an atom's unless the density has a maximum there.", "The values leave out spin–orbit coupling."], "values": {"mean_charges_e": {"Y": 1.4, "Zr": 0.52, "Ni": -2.31, "Te": -1.73}, "mean_basin_volumes_Å3": {"Y": 17.6, "Zr": 22.7, "Ni": 24.9, "Te": 35.8}}, "structure": {"cell": {"a": 7.983, "c": 3.94}, "sites": [["Y", "3f", 0.3978, 0, 0], ["Zr", "3g", 0.7755, 0, 0.5], ["Ni", "1a", 0, 0, 0], ["Te", "2d", "1/3", "2/3", 0.5]], "relaxed_in": "r²SCAN", "starting_structure": "a calculated one from the Open Quantum Materials Database"}, "ground_state": {"method": "r²SCAN", "program": "our DFT code", "energy_above_hull_meV_per_atom": 57, "magnetic_order": "none"}, "run_times": {"this_property": ["Our DFT code, r²SCAN single point with Bader charges (9 atoms, 637 k-points): 47 s on 4 vCPUs (AMD EPYC)."]}}